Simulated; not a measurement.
{"series": "A molecule breaks one of a surface atom's bonds (the proton's relay: none; the surface: Si(100)-(2×1), with one H on each dimer atom; the site: 1; the bond: to *Si (a back bond); the atom's end groups: (OH)₂; the atom's bonds to the solid: 2; the earlier steps: 1 × H₂O)", "what_changes": "the etchant", "about": "These values are gathered from the members' own records, and the series may have further members that aren't given here. A pair of members is compared in the methods that have both. The methods disagree on it if two put it in opposite orders, each by more than any stated margin, and it's otherwise too close to tell if one is within that margin. Signs are counted likewise. A percentage is null where the mean size is within the margin. Agreement between methods doesn't show that they're right.", "quantities": [{"quantity": "the barrier from the lowest earlier minimum on the surface to the saddle, in eV", "methods_and_checks": [{"for": ["HF", "H₂O"], "about": "Plane-wave PAW DFT on slabs in the DFT code, with no zero-point terms. A learned potential proposed the structures, r²SCAN+rVV10 converged them, and any other method is a single point on those. Where 17 saddles from the same search were set against experiments, mostly for small molecules on silicon and metals, r²SCAN+rVV10's energy from the gas was off by 0.38 eV on average (70% of their mean size), and too low in 16. Against seven measured activation energies of eliminations from silanes, halodisilanes and germanes in the gas, r²SCAN+rVV10 with zero-point terms was off by 0.18 eV on average (8%), and missed our mark on the changes between like reactions (0.28 eV off, or about 100% of their mean size). On those molecules ωB97M-V (7%) and CCSD(T) (5%) met our marks. The highest step of one atom's removal didn't predict the measured activation energies of eight whole etches of Si and SiO₂, and missed our mark. Three of those, all by halogens or their atoms, had a stage for which no path to a stable product was found, and the other five were off by 0.8 eV on average (about 80%). RPBE has no dispersion term, so can put a state that dispersion binds, as it does a large adsorbed molecule, far too high. The methods' agreement is therefore also counted without it. A value “on a cluster” is a hybrid's on the slab, corrected to the named method on a cluster that is cut from it, and so isn't independent of that hybrid's."}, {"for": ["H₂O₂"], "about": "Plane-wave PAW DFT on slabs in the DFT code, with no zero-point terms. A learned potential proposed the structures, r²SCAN+rVV10 converged them, and any other method is a single point on those. Where 17 saddles from the same search were set against experiments, mostly for small molecules on silicon and metals, r²SCAN+rVV10's energy from the gas was off by 0.38 eV on average (70% of their mean size), and too low in 16. Against seven measured activation energies of eliminations from silanes, halodisilanes and germanes in the gas, r²SCAN+rVV10 with zero-point terms was off by 0.18 eV on average (8%), and missed our mark on the changes between like reactions (0.28 eV off, or about 100% of their mean size). On those molecules ωB97M-V (7%) and CCSD(T) (5%) met our marks. The highest step of one atom's removal didn't predict the measured activation energies of eight whole etches of Si and SiO₂, and missed our mark. Three of those, all by halogens or their atoms, had a stage for which no path to a stable product was found, and the other five were off by 0.8 eV on average (about 80%). RPBE has no dispersion term, so can put a state that dispersion binds, as it does a large adsorbed molecule, far too high. The methods' agreement is therefore also counted without it."}], "members": [{"member": "HF", "note": "Its own record lists a doubt.", "r²SCAN+rVV10": 1.47, "CCSD(T) on a cluster": 1.78, "HSE06-D3(BJ)": 1.65, "rev-vdW-DF2": 1.43, "RPBE": 1.48, "ωB97M-V": 1.65}, {"member": "H₂O", "note": "Its own record lists a doubt.", "r²SCAN+rVV10": 1.32, "CCSD(T) on a cluster": 1.52, "HSE06-D3(BJ)": 1.31, "rev-vdW-DF2": 1.33, "RPBE": 1.51, "ωB97M-V": 1.41}, {"member": "H₂O₂", "note": "No path was found. A search for the etchant's first reaction there has a record of its own."}], "agreement": {"margin": 0.03, "all methods but CCSD(T) on a cluster and RPBE": {"on_each_member's_sign": {"agree": 2, "disagree": 0}, "on_each_pair's_order": {"agree": 1, "disagree": 0}}, "all methods": {"on_each_member's_sign": {"agree": 2, "disagree": 0}, "on_each_pair's_order": {"agree": 0, "disagree": 0, "too_close_to_tell": 1}}, "HSE06-D3(BJ) against r²SCAN+rVV10": {"on_each_member's_sign": {"agree": 2, "disagree": 0}, "on_each_pair's_order": {"agree": 1, "disagree": 0}, "mean_difference": 0.085, "mean_absolute_difference_as_percent_of_the_mean_size": 6.8, "mean_absolute_difference_in_changes_between_members_as_percent_of_their_mean_size": 126.7}, "rev-vdW-DF2 against r²SCAN+rVV10": {"on_each_member's_sign": {"agree": 2, "disagree": 0}, "on_each_pair's_order": {"agree": 1, "disagree": 0}, "mean_difference": -0.015, "mean_absolute_difference_as_percent_of_the_mean_size": 1.8, "mean_absolute_difference_in_changes_between_members_as_percent_of_their_mean_size": 33.3}, "ωB97M-V against r²SCAN+rVV10": {"on_each_member's_sign": {"agree": 2, "disagree": 0}, "on_each_pair's_order": {"agree": 1, "disagree": 0}, "mean_difference": 0.135, "mean_absolute_difference_as_percent_of_the_mean_size": 9.7, "mean_absolute_difference_in_changes_between_members_as_percent_of_their_mean_size": 60.0}, "CCSD(T) on a cluster against r²SCAN+rVV10": {"on_each_member's_sign": {"agree": 2, "disagree": 0}, "on_each_pair's_order": {"agree": 1, "disagree": 0}, "mean_difference": 0.255, "mean_absolute_difference_as_percent_of_the_mean_size": 18.3, "mean_absolute_difference_in_changes_between_members_as_percent_of_their_mean_size": 73.3}, "RPBE against r²SCAN+rVV10": {"on_each_member's_sign": {"agree": 2, "disagree": 0}, "on_each_pair's_order": {"agree": 0, "disagree": 0, "too_close_to_tell": 1}, "mean_difference": 0.1, "mean_absolute_difference_as_percent_of_the_mean_size": 7.2, "mean_absolute_difference_in_changes_between_members_as_percent_of_their_mean_size": 120.0}}}, {"quantity": "the largest rise on the whole way from the reactants to the products, any desorption included, in eV", "methods_and_checks": [{"for": ["HF", "H₂O"], "about": "Plane-wave PAW DFT on slabs in the DFT code, with no zero-point terms. A learned potential proposed the structures, r²SCAN+rVV10 converged them, and any other method is a single point on those. Where 17 saddles from the same search were set against experiments, mostly for small molecules on silicon and metals, r²SCAN+rVV10's energy from the gas was off by 0.38 eV on average (70% of their mean size), and too low in 16. Against seven measured activation energies of eliminations from silanes, halodisilanes and germanes in the gas, r²SCAN+rVV10 with zero-point terms was off by 0.18 eV on average (8%), and missed our mark on the changes between like reactions (0.28 eV off, or about 100% of their mean size). On those molecules ωB97M-V (7%) and CCSD(T) (5%) met our marks. The highest step of one atom's removal didn't predict the measured activation energies of eight whole etches of Si and SiO₂, and missed our mark. Three of those, all by halogens or their atoms, had a stage for which no path to a stable product was found, and the other five were off by 0.8 eV on average (about 80%). RPBE has no dispersion term, so can put a state that dispersion binds, as it does a large adsorbed molecule, far too high. The methods' agreement is therefore also counted without it. A value “on a cluster” is a hybrid's on the slab, corrected to the named method on a cluster that is cut from it, and so isn't independent of that hybrid's."}, {"for": ["H₂O₂"], "about": "Plane-wave PAW DFT on slabs in the DFT code, with no zero-point terms. A learned potential proposed the structures, r²SCAN+rVV10 converged them, and any other method is a single point on those. Where 17 saddles from the same search were set against experiments, mostly for small molecules on silicon and metals, r²SCAN+rVV10's energy from the gas was off by 0.38 eV on average (70% of their mean size), and too low in 16. Against seven measured activation energies of eliminations from silanes, halodisilanes and germanes in the gas, r²SCAN+rVV10 with zero-point terms was off by 0.18 eV on average (8%), and missed our mark on the changes between like reactions (0.28 eV off, or about 100% of their mean size). On those molecules ωB97M-V (7%) and CCSD(T) (5%) met our marks. The highest step of one atom's removal didn't predict the measured activation energies of eight whole etches of Si and SiO₂, and missed our mark. Three of those, all by halogens or their atoms, had a stage for which no path to a stable product was found, and the other five were off by 0.8 eV on average (about 80%). RPBE has no dispersion term, so can put a state that dispersion binds, as it does a large adsorbed molecule, far too high. The methods' agreement is therefore also counted without it."}], "members": [{"member": "HF", "note": "Its own record lists a doubt.", "r²SCAN+rVV10": 1.47, "CCSD(T) on a cluster": 1.78, "HSE06-D3(BJ)": 1.65, "rev-vdW-DF2": 1.43, "RPBE": 1.48, "ωB97M-V": 1.65}, {"member": "H₂O", "note": "Its own record lists a doubt.", "r²SCAN+rVV10": 1.32, "CCSD(T) on a cluster": 1.52, "HSE06-D3(BJ)": 1.31, "rev-vdW-DF2": 1.33, "RPBE": 1.51, "ωB97M-V": 1.41}, {"member": "H₂O₂", "note": "No path was found. A search for the etchant's first reaction there has a record of its own."}], "agreement": {"margin": 0.03, "all methods but CCSD(T) on a cluster and RPBE": {"on_each_member's_sign": {"agree": 2, "disagree": 0}, "on_each_pair's_order": {"agree": 1, "disagree": 0}}, "all methods": {"on_each_member's_sign": {"agree": 2, "disagree": 0}, "on_each_pair's_order": {"agree": 0, "disagree": 0, "too_close_to_tell": 1}}, "HSE06-D3(BJ) against r²SCAN+rVV10": {"on_each_member's_sign": {"agree": 2, "disagree": 0}, "on_each_pair's_order": {"agree": 1, "disagree": 0}, "mean_difference": 0.085, "mean_absolute_difference_as_percent_of_the_mean_size": 6.8, "mean_absolute_difference_in_changes_between_members_as_percent_of_their_mean_size": 126.7}, "rev-vdW-DF2 against r²SCAN+rVV10": {"on_each_member's_sign": {"agree": 2, "disagree": 0}, "on_each_pair's_order": {"agree": 1, "disagree": 0}, "mean_difference": -0.015, "mean_absolute_difference_as_percent_of_the_mean_size": 1.8, "mean_absolute_difference_in_changes_between_members_as_percent_of_their_mean_size": 33.3}, "ωB97M-V against r²SCAN+rVV10": {"on_each_member's_sign": {"agree": 2, "disagree": 0}, "on_each_pair's_order": {"agree": 1, "disagree": 0}, "mean_difference": 0.135, "mean_absolute_difference_as_percent_of_the_mean_size": 9.7, "mean_absolute_difference_in_changes_between_members_as_percent_of_their_mean_size": 60.0}, "CCSD(T) on a cluster against r²SCAN+rVV10": {"on_each_member's_sign": {"agree": 2, "disagree": 0}, "on_each_pair's_order": {"agree": 1, "disagree": 0}, "mean_difference": 0.255, "mean_absolute_difference_as_percent_of_the_mean_size": 18.3, "mean_absolute_difference_in_changes_between_members_as_percent_of_their_mean_size": 73.3}, "RPBE against r²SCAN+rVV10": {"on_each_member's_sign": {"agree": 2, "disagree": 0}, "on_each_pair's_order": {"agree": 0, "disagree": 0, "too_close_to_tell": 1}, "mean_difference": 0.1, "mean_absolute_difference_as_percent_of_the_mean_size": 7.2, "mean_absolute_difference_in_changes_between_members_as_percent_of_their_mean_size": 120.0}}}, {"quantity": "the saddle's energy from the gas, in eV", "methods_and_checks": [{"for": ["HF", "H₂O"], "about": "Plane-wave PAW DFT on slabs in the DFT code, with no zero-point terms. A learned potential proposed the structures, r²SCAN+rVV10 converged them, and any other method is a single point on those. Where 17 saddles from the same search were set against experiments, mostly for small molecules on silicon and metals, r²SCAN+rVV10's energy from the gas was off by 0.38 eV on average (70% of their mean size), and too low in 16. Against seven measured activation energies of eliminations from silanes, halodisilanes and germanes in the gas, r²SCAN+rVV10 with zero-point terms was off by 0.18 eV on average (8%), and missed our mark on the changes between like reactions (0.28 eV off, or about 100% of their mean size). On those molecules ωB97M-V (7%) and CCSD(T) (5%) met our marks. The highest step of one atom's removal didn't predict the measured activation energies of eight whole etches of Si and SiO₂, and missed our mark. Three of those, all by halogens or their atoms, had a stage for which no path to a stable product was found, and the other five were off by 0.8 eV on average (about 80%). RPBE has no dispersion term, so can put a state that dispersion binds, as it does a large adsorbed molecule, far too high. The methods' agreement is therefore also counted without it. A value “on a cluster” is a hybrid's on the slab, corrected to the named method on a cluster that is cut from it, and so isn't independent of that hybrid's."}, {"for": ["H₂O₂"], "about": "Plane-wave PAW DFT on slabs in the DFT code, with no zero-point terms. A learned potential proposed the structures, r²SCAN+rVV10 converged them, and any other method is a single point on those. Where 17 saddles from the same search were set against experiments, mostly for small molecules on silicon and metals, r²SCAN+rVV10's energy from the gas was off by 0.38 eV on average (70% of their mean size), and too low in 16. Against seven measured activation energies of eliminations from silanes, halodisilanes and germanes in the gas, r²SCAN+rVV10 with zero-point terms was off by 0.18 eV on average (8%), and missed our mark on the changes between like reactions (0.28 eV off, or about 100% of their mean size). On those molecules ωB97M-V (7%) and CCSD(T) (5%) met our marks. The highest step of one atom's removal didn't predict the measured activation energies of eight whole etches of Si and SiO₂, and missed our mark. Three of those, all by halogens or their atoms, had a stage for which no path to a stable product was found, and the other five were off by 0.8 eV on average (about 80%). RPBE has no dispersion term, so can put a state that dispersion binds, as it does a large adsorbed molecule, far too high. The methods' agreement is therefore also counted without it."}], "members": [{"member": "HF", "note": "Its own record lists a doubt.", "r²SCAN+rVV10": 1.01, "CCSD(T) on a cluster": 1.39, "HSE06-D3(BJ)": 1.26, "rev-vdW-DF2": 1.03, "RPBE": 1.41, "ωB97M-V": 1.23}, {"member": "H₂O", "note": "Its own record lists a doubt.", "r²SCAN+rVV10": 0.82, "CCSD(T) on a cluster": 1.07, "HSE06-D3(BJ)": 0.85, "rev-vdW-DF2": 0.87, "RPBE": 1.32, "ωB97M-V": 0.94}, {"member": "H₂O₂", "note": "No path was found. A search for the etchant's first reaction there has a record of its own."}], "agreement": {"margin": 0.03, "all methods but CCSD(T) on a cluster and RPBE": {"on_each_member's_sign": {"agree": 2, "disagree": 0}, "on_each_pair's_order": {"agree": 1, "disagree": 0}}, "all methods": {"on_each_member's_sign": {"agree": 2, "disagree": 0}, "on_each_pair's_order": {"agree": 1, "disagree": 0}}, "HSE06-D3(BJ) against r²SCAN+rVV10": {"on_each_member's_sign": {"agree": 2, "disagree": 0}, "on_each_pair's_order": {"agree": 1, "disagree": 0}, "mean_difference": 0.14, "mean_absolute_difference_as_percent_of_the_mean_size": 15.3, "mean_absolute_difference_in_changes_between_members_as_percent_of_their_mean_size": 115.8}, "rev-vdW-DF2 against r²SCAN+rVV10": {"on_each_member's_sign": {"agree": 2, "disagree": 0}, "on_each_pair's_order": {"agree": 1, "disagree": 0}, "mean_difference": 0.035, "mean_absolute_difference_as_percent_of_the_mean_size": 3.8, "mean_absolute_difference_in_changes_between_members_as_percent_of_their_mean_size": 15.8}, "ωB97M-V against r²SCAN+rVV10": {"on_each_member's_sign": {"agree": 2, "disagree": 0}, "on_each_pair's_order": {"agree": 1, "disagree": 0}, "mean_difference": 0.17, "mean_absolute_difference_as_percent_of_the_mean_size": 18.6, "mean_absolute_difference_in_changes_between_members_as_percent_of_their_mean_size": 52.6}, "CCSD(T) on a cluster against r²SCAN+rVV10": {"on_each_member's_sign": {"agree": 2, "disagree": 0}, "on_each_pair's_order": {"agree": 1, "disagree": 0}, "mean_difference": 0.315, "mean_absolute_difference_as_percent_of_the_mean_size": 34.4, "mean_absolute_difference_in_changes_between_members_as_percent_of_their_mean_size": 68.4}, "RPBE against r²SCAN+rVV10": {"on_each_member's_sign": {"agree": 2, "disagree": 0}, "on_each_pair's_order": {"agree": 1, "disagree": 0}, "mean_difference": 0.45, "mean_absolute_difference_as_percent_of_the_mean_size": 49.2, "mean_absolute_difference_in_changes_between_members_as_percent_of_their_mean_size": 52.6}}}, {"quantity": "the adsorption energy, in eV", "methods_and_checks": ["Plane-wave PAW DFT on slabs in the DFT code, with no zero-point terms. A learned potential proposed the structures, r²SCAN+rVV10 converged them, and any other method is a single point on those. Where 17 saddles from the same search were set against experiments, mostly for small molecules on silicon and metals, r²SCAN+rVV10's energy from the gas was off by 0.38 eV on average (70% of their mean size), and too low in 16. Against seven measured activation energies of eliminations from silanes, halodisilanes and germanes in the gas, r²SCAN+rVV10 with zero-point terms was off by 0.18 eV on average (8%), and missed our mark on the changes between like reactions (0.28 eV off, or about 100% of their mean size). On those molecules ωB97M-V (7%) and CCSD(T) (5%) met our marks. The highest step of one atom's removal didn't predict the measured activation energies of eight whole etches of Si and SiO₂, and missed our mark. Three of those, all by halogens or their atoms, had a stage for which no path to a stable product was found, and the other five were off by 0.8 eV on average (about 80%). RPBE has no dispersion term, so can put a state that dispersion binds, as it does a large adsorbed molecule, far too high. The methods' agreement is therefore also counted without it. A value “on a cluster” is a hybrid's on the slab, corrected to the named method on a cluster that is cut from it, and so isn't independent of that hybrid's."], "members": [{"member": "HF", "note": "Its own record lists a doubt.", "r²SCAN+rVV10": -0.45, "CCSD(T) on a cluster": -0.39, "HSE06-D3(BJ)": -0.39, "rev-vdW-DF2": -0.4, "RPBE": -0.07, "ωB97M-V": -0.41}, {"member": "H₂O", "note": "Its own record lists a doubt.", "r²SCAN+rVV10": -0.5, "CCSD(T) on a cluster": -0.45, "HSE06-D3(BJ)": -0.47, "rev-vdW-DF2": -0.46, "RPBE": -0.19, "ωB97M-V": -0.46}], "agreement": {"margin": 0.03, "all methods but CCSD(T) on a cluster and RPBE": {"on_each_member's_sign": {"agree": 2, "disagree": 0}, "on_each_pair's_order": {"agree": 1, "disagree": 0}}, "all methods": {"on_each_member's_sign": {"agree": 2, "disagree": 0}, "on_each_pair's_order": {"agree": 1, "disagree": 0}}, "HSE06-D3(BJ) against r²SCAN+rVV10": {"on_each_member's_sign": {"agree": 2, "disagree": 0}, "on_each_pair's_order": {"agree": 1, "disagree": 0}, "mean_difference": 0.045, "mean_absolute_difference_as_percent_of_the_mean_size": 9.5, "mean_absolute_difference_in_changes_between_members_as_percent_of_their_mean_size": 60.0}, "rev-vdW-DF2 against r²SCAN+rVV10": {"on_each_member's_sign": {"agree": 2, "disagree": 0}, "on_each_pair's_order": {"agree": 1, "disagree": 0}, "mean_difference": 0.045, "mean_absolute_difference_as_percent_of_the_mean_size": 9.5, "mean_absolute_difference_in_changes_between_members_as_percent_of_their_mean_size": 20.0}, "ωB97M-V against r²SCAN+rVV10": {"on_each_member's_sign": {"agree": 2, "disagree": 0}, "on_each_pair's_order": {"agree": 1, "disagree": 0}, "mean_difference": 0.04, "mean_absolute_difference_as_percent_of_the_mean_size": 8.4, "mean_absolute_difference_in_changes_between_members_as_percent_of_their_mean_size": 0.0}, "CCSD(T) on a cluster against r²SCAN+rVV10": {"on_each_member's_sign": {"agree": 2, "disagree": 0}, "on_each_pair's_order": {"agree": 1, "disagree": 0}, "mean_difference": 0.055, "mean_absolute_difference_as_percent_of_the_mean_size": 11.6, "mean_absolute_difference_in_changes_between_members_as_percent_of_their_mean_size": 20.0}, "RPBE against r²SCAN+rVV10": {"on_each_member's_sign": {"agree": 2, "disagree": 0}, "on_each_pair's_order": {"agree": 1, "disagree": 0}, "mean_difference": 0.345, "mean_absolute_difference_as_percent_of_the_mean_size": 72.6, "mean_absolute_difference_in_changes_between_members_as_percent_of_their_mean_size": 140.0}}}, {"quantity": "the reaction energy, in eV", "methods_and_checks": [{"for": ["HF", "H₂O"], "about": "Plane-wave PAW DFT on slabs in the DFT code, with no zero-point terms. A learned potential proposed the structures, r²SCAN+rVV10 converged them, and any other method is a single point on those. Where 17 saddles from the same search were set against experiments, mostly for small molecules on silicon and metals, r²SCAN+rVV10's energy from the gas was off by 0.38 eV on average (70% of their mean size), and too low in 16. Against seven measured activation energies of eliminations from silanes, halodisilanes and germanes in the gas, r²SCAN+rVV10 with zero-point terms was off by 0.18 eV on average (8%), and missed our mark on the changes between like reactions (0.28 eV off, or about 100% of their mean size). On those molecules ωB97M-V (7%) and CCSD(T) (5%) met our marks. The highest step of one atom's removal didn't predict the measured activation energies of eight whole etches of Si and SiO₂, and missed our mark. Three of those, all by halogens or their atoms, had a stage for which no path to a stable product was found, and the other five were off by 0.8 eV on average (about 80%). RPBE has no dispersion term, so can put a state that dispersion binds, as it does a large adsorbed molecule, far too high. The methods' agreement is therefore also counted without it. A value “on a cluster” is a hybrid's on the slab, corrected to the named method on a cluster that is cut from it, and so isn't independent of that hybrid's."}, {"for": ["H₂O₂"], "about": "Plane-wave PAW DFT on slabs in the DFT code, with no zero-point terms. A learned potential proposed the structures, r²SCAN+rVV10 converged them, and any other method is a single point on those. Where 17 saddles from the same search were set against experiments, mostly for small molecules on silicon and metals, r²SCAN+rVV10's energy from the gas was off by 0.38 eV on average (70% of their mean size), and too low in 16. Against seven measured activation energies of eliminations from silanes, halodisilanes and germanes in the gas, r²SCAN+rVV10 with zero-point terms was off by 0.18 eV on average (8%), and missed our mark on the changes between like reactions (0.28 eV off, or about 100% of their mean size). On those molecules ωB97M-V (7%) and CCSD(T) (5%) met our marks. The highest step of one atom's removal didn't predict the measured activation energies of eight whole etches of Si and SiO₂, and missed our mark. Three of those, all by halogens or their atoms, had a stage for which no path to a stable product was found, and the other five were off by 0.8 eV on average (about 80%). RPBE has no dispersion term, so can put a state that dispersion binds, as it does a large adsorbed molecule, far too high. The methods' agreement is therefore also counted without it."}], "members": [{"member": "HF", "note": "Its own record lists a doubt.", "r²SCAN+rVV10": -1.32, "CCSD(T) on a cluster": -1.29, "HSE06-D3(BJ)": -1.08, "rev-vdW-DF2": -1.14, "RPBE": -0.76, "ωB97M-V": -1.37}, {"member": "H₂O", "note": "Its own record lists a doubt.", "r²SCAN+rVV10": -0.91, "CCSD(T) on a cluster": -0.91, "HSE06-D3(BJ)": -0.73, "rev-vdW-DF2": -0.77, "RPBE": -0.3, "ωB97M-V": -0.99}, {"member": "H₂O₂", "note": "Its own record lists a doubt. A search for the etchant's first reaction there has a record of its own.", "r²SCAN+rVV10": -4.99, "HSE06-D3(BJ)": -4.73, "rev-vdW-DF2": -4.6, "RPBE": -3.78, "ωB97M-V": -5.13}], "agreement": {"margin": 0.03, "all methods but CCSD(T) on a cluster and RPBE": {"on_each_member's_sign": {"agree": 3, "disagree": 0}, "on_each_pair's_order": {"agree": 3, "disagree": 0}}, "all methods": {"on_each_member's_sign": {"agree": 3, "disagree": 0}, "on_each_pair's_order": {"agree": 3, "disagree": 0}}, "HSE06-D3(BJ) against r²SCAN+rVV10": {"on_each_member's_sign": {"agree": 3, "disagree": 0}, "on_each_pair's_order": {"agree": 3, "disagree": 0}, "mean_difference": 0.227, "mean_absolute_difference_as_percent_of_the_mean_size": 9.4, "mean_absolute_difference_in_changes_between_members_as_percent_of_their_mean_size": 2.0}, "rev-vdW-DF2 against r²SCAN+rVV10": {"on_each_member's_sign": {"agree": 3, "disagree": 0}, "on_each_pair's_order": {"agree": 3, "disagree": 0}, "mean_difference": 0.237, "mean_absolute_difference_as_percent_of_the_mean_size": 9.8, "mean_absolute_difference_in_changes_between_members_as_percent_of_their_mean_size": 6.1}, "ωB97M-V against r²SCAN+rVV10": {"on_each_member's_sign": {"agree": 3, "disagree": 0}, "on_each_pair's_order": {"agree": 3, "disagree": 0}, "mean_difference": -0.09, "mean_absolute_difference_as_percent_of_the_mean_size": 3.7, "mean_absolute_difference_in_changes_between_members_as_percent_of_their_mean_size": 2.2}, "RPBE against r²SCAN+rVV10": {"on_each_member's_sign": {"agree": 3, "disagree": 0}, "on_each_pair's_order": {"agree": 3, "disagree": 0}, "mean_difference": 0.793, "mean_absolute_difference_as_percent_of_the_mean_size": 33.0, "mean_absolute_difference_in_changes_between_members_as_percent_of_their_mean_size": 15.9}, "CCSD(T) on a cluster against r²SCAN+rVV10": {"on_each_member's_sign": {"agree": 2, "disagree": 0}, "on_each_pair's_order": {"agree": 1, "disagree": 0}, "mean_difference": 0.015, "mean_absolute_difference_as_percent_of_the_mean_size": 1.3, "mean_absolute_difference_in_changes_between_members_as_percent_of_their_mean_size": 7.3}}}]}